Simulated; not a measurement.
{"formula": "C12H12Br2MnN4O2", "space_group": "C2/c", "property": "altermagnetism and spin splitting", "method": {"name": "r²SCAN+rVV10", "program": "dft", "known_error": "Its classing of a given order agreed with a second analysis for all 137 antiferromagnets in our tests, so it is as sure as the calculated order and structure."}, "notes": ["In the calculated order, spins are opposed in all of the Mn–Mn pairs at 7.43 Å and in none at 7.67 Å. The real crystal's pattern can be another.", "The remaining notes are on the crystal's structure and ground state.", "Without a U, the gap in r²SCAN+rVV10 of a compound with moments on an open d shell can be several times too narrow.", "r²SCAN+rVV10 can choose the wrong magnetic order, or give one to a crystal that really has none."], "values": {"is_altermagnet": false, "largest_spin_moment_within_a_sphere_μB": 4.23}, "structure": {"cell": {"a": 7.674, "b": 12.717, "c": 15.042, "beta": 100.27}, "sites": [["Mn", "4e", 0, 0.1342, 0.25], ["C", "8f", 0.0594, 0.3001, 0.4041], ["C", "8f", 0.1062, 0.1315, 0.6001], ["C", "8f", 0.1158, 0.2583, 0.0942], ["C", "8f", 0.1339, 0.3748, 0.4669], ["C", "8f", 0.191, 0.2061, 0.6603], ["C", "8f", 0.1954, 0.0908, 0.5354], ["O", "8f", 0.1676, 0.3576, 0.8622], ["N", "8f", 0.1458, 0.2599, 0.3413], ["N", "8f", 0.1664, 0.1782, 0.1438], ["H", "8f", 0.0252, 0.1053, 0.8933], ["H", "8f", 0.0612, 0.4034, 0.5175], ["H", "8f", 0.1249, 0.2402, 0.7114], ["H", "8f", 0.1344, 0.0338, 0.4859], ["H", "8f", 0.1498, 0.4158, 0.8182], ["H", "8f", 0.198, 0.2942, 0.0508], ["Br", "8f", 0.2392, 0.4955, 0.693]], "relaxed_in": "r²SCAN+rVV10", "starting_structure": "a measured one from the Crystallography Open Database"}, "ground_state": {"method": "r²SCAN+rVV10", "program": "dft", "energy_above_hull_meV_per_atom": 320, "magnetic_order": "antiferromagnetic"}, "notes_on_the_results": {"notes": ["It isn't an altermagnet, since a translation takes one spin's atoms to the other's, which makes the two spins' bands the same at every k-point. None of the orders that were searched is one.", "The remaining notes are on the crystal's structure and ground state.", "Its volume ends 5% smaller than in the measured structure from which it began. The calculation leaves out thermal and zero-point expansion.", "The spins lie 7.4 Å or more apart and hardly couple, so they would be paramagnetic at all but the lowest temperatures."]}}